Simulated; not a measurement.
{"formula": "AlTiO3", "space_group": "P1", "property": "surface energy and band edges", "of": {"face": "(0 1 0)", "terminations": ["O, with Ti at 0.43 Å, O at 0.90 Å and Al at 1.20 Å beneath it as cut", "O, with Ti at 0.36 Å beneath it as cut"]}, "method": {"name": "r²SCAN+U (U = 1.4 eV on Ti) on a slab", "program": "dft"}, "notes": ["The cut breaks 17.0 Ti–O (2.05 to 2.16 Å) and 8.5 Al–O (1.95 to 2.02 Å) bonds per nm², for the two new faces together.", "The slab's two sides differ, so its energy and stress are their means, and any pair of numbers is in the order of the terminations.", "With a U, the d or f electrons at a face may have several states, and no other was sought.", "The slab is bare and stoichiometric. A learned potential (PET-OMat) chose its cut.", "The remaining notes are on the crystal's structure and ground state.", "The crystal's structure is within 0.1 Å of space group P-1.", "r²SCAN+U can choose the wrong magnetic order, or give one to a crystal that really has none.", "A U can give moments to a compound with one d electron that really has none, as it does the metal SrVO₃, and VO₂, whose ions really pair.", "With a U, an order of the d orbitals can distort a crystal far more than it really does."], "caution": "Some of these results are doubtful; see the notes after them.", "values": {"mean_surface_energy_J_per_m2": null, "ionisation_energy_eV": null, "electron_affinity_eV": null}, "structure": {"cell": {"a": 4.926, "b": 4.933, "c": 5.328, "alpha": 63.46, "beta": 63.83, "gamma": 60.2}, "sites": [["Al", "1a", 0, 0, 0], ["Al", "1a", 0.3038, 0.3044, 0.0909], ["Ti", "1a", 0.5147, 0.5011, 0.4851], ["Ti", "1a", 0.7854, 0.8113, 0.6061], ["O", "1a", 0.1069, 0.7061, 0.8117], ["O", "1a", 0.2078, 0.5893, 0.2889], ["O", "1a", 0.3817, 0.0916, 0.8098], ["O", "1a", 0.6009, 0.9258, 0.2712], ["O", "1a", 0.7113, 0.3762, 0.8073], ["O", "1a", 0.9366, 0.199, 0.2771]], "relaxed_in": "r²SCAN+U (U = 1.4 eV on Ti)", "starting_structure": "a calculated one from the Alexandria database", "slab": {"atoms": 100, "thickness_A": 20.5, "surface_cell": {"a": 5.43, "b": 8.71, "gamma": 85.0}}}, "ground_state": {"method": "r²SCAN+U", "program": "dft", "energy_above_hull_meV_per_atom": 33, "magnetic_order": "antiferromagnetic"}, "notes_on_the_results": {"notes": ["Those differ slightly, which adds to the error of any difference between the runs, and can by itself fail a check.", "As cut, the slab has an electric field inside, from a polar cut or from charge that passes between its sides, and it wasn't relaxed. Another termination of this face needn't have one. Such a field tilts a slab's levels, and makes its energy depend on its thickness. So its figures are unreliable, and none is given as a value.", "The remaining notes are on the crystal's structure and ground state.", "The crystal's relaxation began in space group R-3 with 10 atoms in the primitive cell, and didn't keep that symmetry."], "on_the_method": {"known_error": "None applies, since it gives no value."}}, "run_times": {"this_property": ["The learned potential PET-OMat, first guess at the structure, which DFT may not use (20 atoms): 10 s on 4 vCPUs (AMD EPYC).", "The learned potential PET-OMat, screening and relaxations of candidate slabs, 6 runs: from 57 s (at most 96 atoms, 1 face) to 7.6 min (at most 200 atoms, 6 faces) on 16 vCPUs (AMD EPYC), summing to 16 min.", "r²SCAN+U single point, 23 runs (spin-polarised): from 12 s (20 atoms, 63 k-points) to 19 min (100 atoms, 66 k-points, cell with vacuum) on 16 vCPUs, summing to 1.9 h.", "r²SCAN+U single point (100 atoms, 64 k-points, spin-polarised, cell with vacuum): 38 min on 32 vCPUs (AMD EPYC).", "r²SCAN+U relaxation in a fixed cell, 3 runs (spin-polarised): from 31 s (20 atoms, 90 k-points, 6 steps) to 3.1 min (100 atoms, 8 k-points, cell with vacuum, 7 steps) on 16 vCPUs (AMD EPYC), summing to 4.9 min.", "r²SCAN+U single point with band energies, 2 runs (spin-polarised): 11 s (20 atoms, 48 k-points, bands at 1 k-point) and 5.1 min (100 atoms, 24 k-points, bands at 29 k-points, cell with vacuum) on 16 vCPUs (AMD EPYC).", "HSE06 single point with band energies (20 atoms, 48 k-points, bands at 2 k-points, spin-polarised): 1.8 min on 16 vCPUs (AMD EPYC).", "HSE06 single point (60 atoms, 8 k-points, spin-polarised, cell with vacuum): 97 min on 16 vCPUs (AMD EPYC).", "r²SCAN+U single point, with its SCF unconverged (100 atoms, 15 k-points, spin-polarised, cell with vacuum): 44 min on 16 vCPUs (AMD EPYC).", "r²SCAN+U single point, 2 runs (100 atoms, spin-polarised, cell with vacuum): 41 min (66 k-points) and 2.3 h (15 k-points) on 32 vCPUs.", "Together these used 191 vCPU-hours.", "These runs were for 7 cuts of its faces together."]}}